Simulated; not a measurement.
{"capacitor": "A film of tetragonal (P4mm) PbZr₀.₅Ti₀.₅O₃ (001), 16 cation planes thick, ending in (Zr,Ti)O₂ below and PbO above, at the polar bulk's lattice, between Co-ended CoAl(001) electrodes", "model": "It's a periodic stack at 0 K, which starts as one domain with abrupt, coherent interfaces, though the search may move their outermost anions. One slab of the electrode joins the film's top to the next image's bottom, which shorts the capacitor. The cell's area is 31.8 Å², each plane has 2 of the film's cations, and the electrodes are strained onto it. The alloy is one ordered arrangement, with the same composition in every layer, so its gap can differ from a random alloy's. All but three planes at each face of the film move sideways as one, so in its middle the octahedra can't tilt, nor the film polarise in its plane. Each electrode is centred on the fourfold axis of a simple perovskite's cell, and the stack is held to whatever symmetry it has.", "method": "Plane-wave PAW DFT in VASP 6.6.1 at 520 eV, with 6 irreducible k-points, Gaussian smearing of 0.15 eV and no spin. For each face the learned potential PET-MAD proposed structures, from the registries that keep a simple perovskite's fourfold axis, at one orientation of the electrode. The whole stack's atoms and its third cell vector were then relaxed in r²SCAN+rVV10, with PET-MAD proposing the steps. Every other method is a single point on that structure. A barrier is the distance from the Fermi level to the film's band edge, extrapolated to its outermost cations along the straight line of the electrostatic potential at its middle's atoms, whose slope is the field. In a polar (001) fluorite that line is fitted with a tail from each face, which falls to 31% a plane, so its field is the one that the middle would have without the faces' distortions. r²SCAN+rVV10's edges are those of a crystal that repeats the film's middle, on a Γ-centred mesh and without spin–orbit coupling. Each other method's edges are those, moved by its difference from r²SCAN+rVV10 in the bulk. r²SCAN+rVV10, PBEsol, LDA and RPBE, whose gaps are too small, are each self-consistent in the whole stack. The values with HSE06's edges keep r²SCAN+rVV10's potential and Fermi level in the stack. HSE06's shift of the bulk's edges is calculated with the PAW file Pb_d, and everything else with Pb_d_GW. The polarisation is the Berry phase of the crystal that repeats the middle, and the displacement field adds the electrons' response to the film's field, by PBEsol's optical permittivity. A layer's offset is null where it lacks a fifth or more of the bulk's anions. A contact is a pair within 1.2 times the sum of its covalent radii, and isn't a bond where anions lie between two metals.", "known_errors": "These ideal interfaces miss our marks against measured ones, which are rough, oxidised and full of defects. Our 52 barriers with HSE06's edges are a mean of 0.6 eV (28%) off, counting three that we couldn't calculate as wholly wrong, and their changes between electrodes 0.47 eV (94%), with 71% of signs right. In GaN the Fermi level always came out too near the valence band, by up to 1.2 eV. In our own tests, HSE06 in the whole stack differed from its edges alone by a mean of 0.15 eV, and by up to 0.7 (25%). An electrode twice as thick moved two stacks' barriers by up to 0.07 eV (3%), and Quantum ESPRESSO matched VASP's PBEsol barriers to a mean of 0.01 eV (under 1%). The barriers' changes on switching also miss our mark. Eight are a mean of 0.7 eV (130%) from measured ones, which is worse than guessing no change. SrRuO₃'s screening length on BaTiO₃ is 2.1 and 3.4 times two measured ones. An electrode twice as thick moved two stacks' changes by 0.05 eV (14 and 10%). The four built-in voltages that we checked against measurements were a mean of 1.3 V (about 190%) off, and two had the wrong sign. These energies have no measured values to be checked against. Faces of nearly the same energy can have very different barriers, and the search can miss a lower one. Between HfO₂, Hf₀.₅Zr₀.₅O₂ and ZrO₂ on one electrode, beyond the usual shift between those films, 30% of the barriers differed by over 0.25 eV (14% of their mean), and the worst by 2.5 eV, which can reverse the change on switching. So such a difference may come from the face that was found, and not from the film or electrode.", "numerical_checks": {"polarised_upwards": "The relaxation took 10 DFT points, and left a largest force of 0.026 eV/Å. A single point with spin ended with moments of up to 1.30 µB, on Co, and an energy 0.390 eV a cell lower. A finer k-mesh moves PBEsol's barriers by up to 0.019 eV (0.8% of its gap), and the voltage across the film from -0.839 to -0.832 V (by 1%). Spin moves r²SCAN+rVV10's barriers by up to 0.301 eV (10.7% of its gap), and the voltage across the film from -1.028 to -0.620 V (by 40%).", "polarised_downwards": "The relaxation took 7 DFT points, and left a largest force of 0.017 eV/Å. A single point with spin ended with moments of up to 1.50 µB, on Co, and an energy 0.616 eV a cell lower. A finer k-mesh moves PBEsol's barriers by up to 0.034 eV (1.4% of its gap), and the voltage across the film from 1.236 to 1.255 V (by 2%). Spin moves r²SCAN+rVV10's barriers by up to 0.436 eV (15.6% of its gap), and the voltage across the film from 1.330 to 0.884 V (by 34%)."}, "doubts": ["Some of these results are doubtful; see the notes after them."], "the_film's_bulk": {"lattice": "stress-free", "atoms_in_its_cell": 10, "that_cell's_r²SCAN+rVV10_edges_A": [5.64, 5.64, 4.257], "angles_deg": [90.0, 90.0, 90.0], "gaps_eV": {"r²SCAN+rVV10": 2.8, "PBEsol": 2.39, "LDA": 2.34, "RPBE": 2.49, "TASK": 3.41, "HSE06": 3.51}, "the_polar_phase's_r²SCAN+rVV10_polarisation_across_the_film_uC_per_cm2": 84.5, "its_PBEsol_optical_permittivity": 6.25}, "the_electrodes": {"crystal": "CsCl-type CoAl", "face": "Co-ended CoAl(001)", "r²SCAN+rVV10_bulk_a_b_c_A": [2.817, 2.817, 2.817], "principal_strains_to_fit_the_film_percent": [0.1, 0.1], "atomic_planes": 7, "atoms_in_its_first_plane": {"Co": 4}}, "on_switching": {"about": "Each electrode starts from one registry in both polarities, but this stack has no rotation axis to hold it, so its faces can slide and distort as they relax. The effective screening length is ε₀ times the barrier's change over the displacement field's, and is negative where that bonding outweighs the imperfect screening.", "the_bottom_electrode": {"electron_barrier_with_the_polarisation_pointing_away_less_towards_it_eV": {"r²SCAN+rVV10": 1.28, "PBEsol": 1.1, "LDA": 1.09, "RPBE": 1.15, "the_methods_agree_in_sign": "yes", "PBEsol_on_a_finer_k-mesh": 1.15, "r²SCAN+rVV10_with_spin": 0.97}, "r²SCAN+rVV10_effective_screening_length_A": 0.077}, "the_top_electrode": {"electron_barrier_with_the_polarisation_pointing_away_less_towards_it_eV": {"r²SCAN+rVV10": 1.08, "PBEsol": 0.98, "LDA": 0.99, "RPBE": 1.02, "the_methods_agree_in_sign": "yes", "PBEsol_on_a_finer_k-mesh": 0.94, "r²SCAN+rVV10_with_spin": 0.54}, "r²SCAN+rVV10_effective_screening_length_A": 0.065}, "built-in_voltage_as_the_top's_electron_barrier_less_the_bottom's_interpolated_to_no_displacement_field_V": {"r²SCAN+rVV10": 0.18, "PBEsol": 0.23, "LDA": 0.23, "RPBE": 0.22, "the_methods_agree_in_sign": "yes"}, "mean_of_the_two_electron_barriers_upwards_less_downwards_eV": {"r²SCAN+rVV10": 0.1, "PBEsol": 0.06, "LDA": 0.05, "RPBE": 0.06, "the_methods_agree_in_sign": "yes"}, "energy_polarised_upwards_less_downwards_J_per_m2": {"r²SCAN+rVV10": 0.16, "PBEsol": 0.12, "LDA": 0.29, "RPBE": -0.32, "the_methods_agree_in_sign": "no", "PBEsol_on_a_finer_k-mesh": 0.1, "r²SCAN+rVV10_with_spin": 0.27}, "r²SCAN+rVV10_voltage_on_the_top_electrode_that_would_make_both_equally_stable_to_first_order_V": -0.11}, "polarised_upwards": {"outcome": "It stays polar, with 92% of the bulk's polarisation across its middle.", "between_the_outermost_cation_planes_A": 31.79, "barriers_at_the_bottom_and_top_eV": {"HSE06's edges on r²SCAN+rVV10's line-up": {"for_electrons": [1.73, 0.7], "for_holes": [1.8, 2.83]}, "r²SCAN+rVV10": {"for_electrons": [1.42, 0.4], "for_holes": [1.39, 2.42]}, "PBEsol": {"for_electrons": [1.14, 0.3], "for_holes": [1.27, 2.11]}, "LDA": {"for_electrons": [1.09, 0.26], "for_holes": [1.26, 2.09]}, "RPBE": {"for_electrons": [1.2, 0.3], "for_holes": [1.31, 2.2]}, "PBEsol_on_a_finer_k-mesh": {"for_electrons": [1.15, 0.32], "for_holes": [1.26, 2.09]}, "r²SCAN+rVV10_with_spin": {"for_electrons": [1.12, 0.5], "for_holes": [1.7, 2.32]}}, "upward_field_in_the_film_MV_per_cm": {"r²SCAN+rVV10": -3.2, "PBEsol": -2.6, "LDA": -2.6, "RPBE": -2.8}, "r²SCAN+rVV10_in_the_middle": {"upward_polarisation_of_its_structure_at_no_field_uC_per_cm2": 77.6, "upward_displacement_field_uC_per_cm2": 75.8, "strain_across_the_film_percent": -0.5}, "r²SCAN+rVV10_cation_planes_from_the_bottom": {"height_A": [0.0, 2.28, 4.22, 6.53, 8.45, 10.77, 12.69, 15.01, 16.92, 19.24, 21.16, 23.47, 25.38, 27.68, 29.6, 31.79], "cations'_offset_above_their_layer's_anions_A": [0.33, 0.41, 0.33, 0.44, 0.33, 0.44, 0.33, 0.44, 0.33, 0.44, 0.33, 0.43, 0.33, 0.41, 0.35, 0.26], "that_offset_in_the_bulk_A": [0.36, 0.48, 0.36, 0.48, 0.36, 0.48, 0.36, 0.48, 0.36, 0.48, 0.36, 0.48, 0.36, 0.48, 0.36, 0.48], "states_at_the_Fermi_level_per_eV_and_cation": [0.063, 0.008, 0.0027, 0.00019, 7.1e-05, 5.6e-06, 3.4e-06, 3.3e-06, 2.4e-06, 3.5e-05, 5.9e-05, 0.00047, 0.002, 0.011, 0.055, 0.27], "cations'_mean_Bader_charge_e": [2.37, 1.41, 2.46, 1.4, 2.46, 1.4, 2.46, 1.4, 2.46, 1.4, 2.46, 1.4, 2.46, 1.4, 2.45, 0.83]}, "r²SCAN+rVV10_interfaces": {"bottom": {"outermost_cations_to_the_electrode's_first_plane_A": 2.19, "that_plane's_buckling_A": 0.01, "outermost_non-metals'_heights_beyond_those_cations_A": {"O": [0.33, 0.33, 0.33, 0.34]}, "contacts_from_the_film_to_the_electrode": [{"pair": "O–Co", "per_nm2": 12.6, "shortest_and_mean_A": [1.85, 1.85]}, {"pair": "Zr–Co", "per_nm2": 12.6, "shortest_and_mean_A": [2.88, 2.95]}, {"pair": "Ti–Co", "per_nm2": 12.6, "shortest_and_mean_A": [2.89, 2.97]}, {"pair": "Zr–Al", "per_nm2": 3.1, "shortest_and_mean_A": [3.44, 3.44]}], "Bader_charge_of_the_electrode's_nearer_half_e_per_nm2": 2.44, "outermost_non-metals'_mean_Bader_charges_e": {"O": -1.21}, "search": "Of 8 structures relaxed on PET-MAD, no other was distinct and low enough to try in DFT."}, "top": {"outermost_cations_to_the_electrode's_first_plane_A": 1.96, "that_plane's_buckling_A": 0.22, "outermost_non-metals'_heights_beyond_those_cations_A": {"O": [-0.36, -0.15]}, "contacts_from_the_film_to_the_electrode": [{"pair": "O–Co", "per_nm2": 6.3, "shortest_and_mean_A": [2.05, 2.15]}, {"pair": "Pb–Co", "per_nm2": 18.9, "shortest_and_mean_A": [2.43, 2.75]}], "Bader_charge_of_the_electrode's_nearer_half_e_per_nm2": 0.02, "outermost_non-metals'_mean_Bader_charges_e": {"O": -1.2}, "search": "Of 8 structures relaxed on PET-MAD, no other was distinct and low enough to try in DFT."}}, "r²SCAN+rVV10_structure": {"formula": "Ti8O48Zr8Pb16Co16Al12", "cell_A": [[5.64, 0.0, 0.0], [0.0, 5.64, 0.0], [1.41, 1.41, 44.249]], "only_these_atoms_are_printed": "those from 0.7 Å inside the outermost cations' planes to 3.7 Å outside", "atoms_x_y_z_A": "Al 5.45 2.63 -3.54; Al 2.61 2.62 -3.50; Al 5.44 5.43 -3.50; Al 2.63 5.45 -3.47; Co 4.08 1.26 -2.19; Co 1.21 4.03 -2.19; Co 4.06 4.01 -2.18; Co 1.19 1.24 -2.18; O 4.17 1.35 -0.34; O 1.24 4.06 -0.33; O 1.22 1.32 -0.33; O 4.14 4.04 -0.33; Zr 2.72 5.54 -0.04; Ti 5.54 2.72 0.04; O 0.14 2.96 31.43; O 2.89 0.07 31.64; Pb 0.53 0.55 31.79; Pb 3.37 3.35 31.79; Co 5.49 2.67 33.64; Co 2.66 5.48 33.66; Co 5.28 5.28 33.86; Co 2.46 2.46 33.86; Al 1.20 4.02 35.06; Al 4.02 1.20 35.06; Al 1.10 1.10 35.08; Al 3.92 3.92 35.08"}}, "polarised_downwards": {"outcome": "It stays polar, with 88% of the bulk's polarisation across its middle.", "between_the_outermost_cation_planes_A": 31.35, "barriers_at_the_bottom_and_top_eV": {"HSE06's edges on r²SCAN+rVV10's line-up": {"for_electrons": [0.45, 1.78], "for_holes": [3.08, 1.75]}, "r²SCAN+rVV10": {"for_electrons": [0.15, 1.48], "for_holes": [2.68, 1.35]}, "PBEsol": {"for_electrons": [0.04, 1.28], "for_holes": [2.37, 1.14]}, "LDA": {"for_electrons": [0.0, 1.25], "for_holes": [2.35, 1.11]}, "RPBE": {"for_electrons": [0.05, 1.32], "for_holes": [2.46, 1.19]}, "PBEsol_on_a_finer_k-mesh": {"for_electrons": [0.01, 1.26], "for_holes": [2.41, 1.15]}, "r²SCAN+rVV10_with_spin": {"for_electrons": [0.16, 1.04], "for_holes": [2.67, 1.78]}}, "upward_field_in_the_film_MV_per_cm": {"r²SCAN+rVV10": 4.2, "PBEsol": 3.9, "LDA": 4.0, "RPBE": 4.1}, "r²SCAN+rVV10_in_the_middle": {"upward_polarisation_of_its_structure_at_no_field_uC_per_cm2": -74.1, "upward_displacement_field_uC_per_cm2": -71.7, "strain_across_the_film_percent": -0.9}, "r²SCAN+rVV10_cation_planes_from_the_bottom": {"height_A": [0.0, 1.84, 4.14, 6.06, 8.36, 10.28, 12.58, 14.5, 16.8, 18.72, 21.02, 22.93, 25.23, 27.14, 29.44, 31.35], "cations'_offset_above_their_layer's_anions_A": [-0.27, -0.41, -0.31, -0.41, -0.31, -0.41, -0.31, -0.41, -0.31, -0.41, -0.31, -0.41, -0.31, -0.41, -0.27, -0.42], "that_offset_in_the_bulk_A": [-0.36, -0.48, -0.36, -0.48, -0.36, -0.48, -0.36, -0.48, -0.36, -0.48, -0.36, -0.48, -0.36, -0.48, -0.36, -0.48], "states_at_the_Fermi_level_per_eV_and_cation": [0.086, 0.0052, 0.0026, 0.00024, 5.8e-05, 8.4e-06, 1.3e-06, 1.8e-06, 1.1e-06, 1.4e-05, 1.5e-05, 0.00015, 0.00042, 0.0026, 0.0087, 0.049], "cations'_mean_Bader_charge_e": [2.11, 1.4, 2.47, 1.4, 2.46, 1.4, 2.46, 1.4, 2.46, 1.4, 2.46, 1.4, 2.46, 1.4, 2.46, 1.31]}, "r²SCAN+rVV10_interfaces": {"bottom": {"outermost_cations_to_the_electrode's_first_plane_A": 1.69, "that_plane's_buckling_A": 0.0, "outermost_non-metals'_heights_beyond_those_cations_A": {"O": [-0.27, -0.27, -0.27, -0.27]}, "contacts_from_the_film_to_the_electrode": [{"pair": "O–Co", "per_nm2": 12.6, "shortest_and_mean_A": [1.96, 1.96]}, {"pair": "Ti–Co", "per_nm2": 12.6, "shortest_and_mean_A": [2.57, 2.58]}, {"pair": "Zr–Co", "per_nm2": 12.6, "shortest_and_mean_A": [2.64, 2.65]}, {"pair": "Zr–Al", "per_nm2": 3.1, "shortest_and_mean_A": [3.01, 3.01]}, {"pair": "Ti–Al", "per_nm2": 3.1, "shortest_and_mean_A": [3.02, 3.02]}], "Bader_charge_of_the_electrode's_nearer_half_e_per_nm2": -0.22, "outermost_non-metals'_mean_Bader_charges_e": {"O": -1.25}, "search": "Of 8 structures relaxed on PET-MAD, no other was distinct and low enough to try in DFT."}, "top": {"outermost_cations_to_the_electrode's_first_plane_A": 2.33, "that_plane's_buckling_A": 0.21, "outermost_non-metals'_heights_beyond_those_cations_A": {"O": [0.38, 0.47]}, "contacts_from_the_film_to_the_electrode": [{"pair": "O–Co", "per_nm2": 6.3, "shortest_and_mean_A": [1.8, 1.82]}, {"pair": "Pb–Co", "per_nm2": 6.3, "shortest_and_mean_A": [2.49, 2.49]}], "Bader_charge_of_the_electrode's_nearer_half_e_per_nm2": 1.55, "outermost_non-metals'_mean_Bader_charges_e": {"O": -1.17}, "search": "Of 8 structures relaxed on PET-MAD, no other was distinct and low enough to try in DFT."}}, "r²SCAN+rVV10_structure": {"formula": "O48Pb16Ti8Zr8Co16Al12", "cell_A": [[5.64, 0.0, 0.0], [0.0, 5.64, 0.0], [1.41, 1.41, 43.681]], "only_these_atoms_are_printed": "those from 0.7 Å inside the outermost cations' planes to 3.7 Å outside", "atoms_x_y_z_A": "Al 0.05 2.87 -3.03; Al 2.88 0.06 -3.00; Al 2.88 2.88 -2.98; Al 0.06 0.06 -2.98; Co 4.31 4.26 -1.69; Co 4.31 1.49 -1.69; Co 1.43 4.25 -1.69; Co 1.44 1.49 -1.69; Ti 0.04 2.86 -0.01; Zr 2.86 0.04 0.01; O 4.31 1.49 0.27; O 4.32 4.22 0.27; O 1.40 4.22 0.27; O 1.40 1.50 0.27; Pb 5.46 5.27 31.35; Pb 2.45 2.64 31.35; O 2.87 0.05 31.73; O 0.11 2.93 31.82; Co 2.89 0.07 33.57; Co 0.07 2.89 33.62; Co 0.10 0.11 33.78; Co 2.93 2.92 33.78; Al 1.49 4.31 35.01; Al 1.51 1.50 35.02; Al 4.30 1.48 35.02; Al 4.32 4.33 35.02"}}, "notes_on_the_results": {"doubts": ["With the film polarised upwards, spin moves r²SCAN+rVV10's barriers by up to 0.301 eV (10.7% of its gap), and the voltage across the film from -1.028 to -0.620 V (by 40%).", "With the film polarised upwards, in LDA and RPBE a band edge at a face is within 0.3 eV of the Fermi level or past it, which may pin those methods there.", "With the film polarised downwards, spin moves r²SCAN+rVV10's barriers by up to 0.436 eV (15.6% of its gap), and the voltage across the film from 1.330 to 0.884 V (by 34%).", "With the film polarised downwards, in r²SCAN+rVV10 a band edge at a face is within 0.3 eV of the Fermi level or past it, so carriers may spill into the film and screen it more than they would with the true gap.", "Spin moves one of its differences of energy by 0.23 eV a cell (by 72%), as is shown beside it."]}, "run_times": ["r²SCAN+rVV10 relaxation of the film's bulk crystal in VASP (10 atoms): 1,257 s on 32 vCPUs (AMD EPYC).", "r²SCAN+rVV10, PBEsol, LDA, RPBE, TASK band edges of the film's bulk crystal in VASP (10 atoms): 85 s on 32 vCPUs (Intel Xeon).", "r²SCAN+rVV10, HSE06 band edges of the film's bulk crystal in VASP (10 atoms): 693 s on 32 vCPUs (Intel Xeon).", "r²SCAN+rVV10 Berry phases and PBEsol optical permittivity of the film's bulk crystal in VASP (10 atoms): 936 s on 32 vCPUs (AMD EPYC).", "r²SCAN+rVV10 relaxation of an electrode's bulk crystal in VASP (2 atoms): 168 s on 16 vCPUs (AMD EPYC).", "search for an interface's structure with the learned potential PET-MAD, 4 runs (62 to 64 atoms): 24 to 54 s each on 8 vCPUs (AMD EPYC, Intel Xeon).", "first relaxation of a capacitor with the learned potential PET-MAD, 2 runs (108 atoms): 16 to 17 s each on 8 vCPUs (AMD EPYC).", "r²SCAN+rVV10 relaxation of a capacitor in VASP, with steps from PET-MAD, 3 runs (108 atoms): 2,589 to 10,500 s each on 32 vCPUs (AMD EPYC).", "r²SCAN+rVV10 single point of a capacitor in VASP, with Bader charges by critic2, 2 runs (108 atoms): 2,056 to 2,576 s each on 32 vCPUs (AMD EPYC).", "PBEsol, LDA, RPBE single points of a capacitor in VASP, 2 runs (108 atoms): 1,695 to 3,581 s each on 32 vCPUs (Intel Xeon).", "PBEsol single point of a capacitor in VASP, 2 runs (108 atoms): 2,030 to 2,223 s each on 32 vCPUs (AMD EPYC).", "r²SCAN+rVV10 single point of a capacitor with spin in VASP, 2 runs (108 atoms): 4,587 to 5,242 s each on 32 vCPUs (AMD EPYC, Intel Xeon).", "single points of a capacitor in VASP, with no result, 2 runs: 2,348 to 2,946 s each on 32 vCPUs (AMD EPYC).", "r²SCAN+rVV10 band edges and Berry phase of a crystal that repeats the film's middle in VASP, 2 runs (10 atoms): 90 to 134 s each on 32 vCPUs (AMD EPYC, Intel Xeon)."]}